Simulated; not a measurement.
{"formula": "Rb2GeF6", "space_group": "P-3m1", "property": "band gap", "method": {"name": "HSE06, without phonons or spin–orbit coupling, but for the values that name the coupling", "program": "dft"}, "notes": ["HSE06's band edges were sought on its k-mesh, at points where the ground state's bands lie at or near their edges, and where its own levels pointed to a narrower gap. So a place that symmetry doesn't fix is usually taken from those bands, and is only rough.", "Coordinates of k are in the reciprocal axes of the conventional cell."], "structure": {"cell": {"a": 5.828, "c": 4.771}, "sites": [["Rb", "2d", "1/3", "2/3", 0.3018], ["Ge", "1a", 0, 0, 0], ["F", "6i", 0.1481, 0.8519, 0.7868]], "relaxed_in": "r²SCAN", "starting_structure": "a measured one from the Crystallography Open Database"}, "values": {"band_gap_eV": 8.69, "gap_type": "indirect, but nearly direct", "valence_top_at": "near k = (0.03, 0.03, 0.26)", "conduction_bottom_at": "Γ", "least_direct_gap_eV": 8.7, "least_direct_gap_at": "Γ", "band_gap_with_spin_orbit_eV": 8.68}, "ground_state": {"method": "r²SCAN", "program": "dft", "energy_above_hull_meV_per_atom": 0, "band_gap_eV": 7.25, "magnetic_order": "none"}, "notes_on_the_results": {"notes": ["The gap with spin–orbit coupling is HSE06's, less the 0.01 eV that the coupling takes from the gap in r²SCAN on this structure."], "on_the_method": {"known_error": "In our tests on 19 halides to which it gave over 6 eV, HSE06 was 2 eV narrower than the measured gap on average."}}, "run_times": {"this_property": ["HSE06 single point with band energies (9 atoms, 48 k-points, bands at 2 k-points): 10 s on 16 vCPUs (AMD EPYC).", "r²SCAN+SOC single point with band energies (9 atoms, 80 k-points, with a search for the band edges over many further k-points): 5 s on 16 vCPUs (AMD EPYC).", "Together these used 4.0 vCPU-minutes.", "Of these, the runs added for a study of the band edges with spin–orbit coupling (methods run: r²SCAN+SOC) used 80 vCPU-seconds.", "A calculation may also rest on runs that weren't added for it."]}}